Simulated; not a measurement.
{"title": "BH₃(g) + Cl* → BH₂* + HCl(g), at a surface Ge atom next to Si on Cl-covered Si(001)-2×1", "sort": "exchange with a surface group", "process": "epitaxy on Si from the vapour, or its doping, pretreatment or contamination", "equation": "BH₃(g) + Cl* → BH₂* + HCl(g)", "surface": "Cl-covered Si(001)-2×1: rows of dimers, eight to a cell. Each dangling bond bears Cl. The site is the two atoms of one dimer (Ge and Si), which each bear Cl. The step takes place at the first of those two atoms. In the equation, * marks a group on the surface.", "molecules": ["borane"], "series": [{"series": "exchange with a surface group, as the reaction changes (crystal: Si; face: (001)-2×1; cover of the other sites: Cl; at a surface Ge atom next to Si)", "what_changes": "the reaction", "here": "BH₃(g) + Cl* → BH₂* + HCl(g)"}, {"series": "exchange with a surface group, as the site's atoms change (reaction: BH₃(g) + Cl* → BH₂* + HCl(g); crystal: Si; face: (001)-2×1; cover of the other sites: Cl)", "what_changes": "the site's atoms", "here": "at a surface Ge atom next to Si"}], "method": {"slab": "The slab has 7 atomic layers, and was built at the bulk's r²SCAN+rVV10 lattice constants. Its lowest two layers are held, as is the underside's ending of H. The top's reconstruction and cover were chosen, and weren't tested against others. For this record DFT relaxed all but the 64 held atoms of the slab's 160 (GeSi₁₁₁H₃₂Cl₁₆), in a periodic cell of 15.37 by 15.37 Å at 90° (2.36 nm²) that is 25 Å high. Any DFT that went into making the slab beforehand, as for its lattice constants, was done in our DFT code, another plane-wave PAW code.", "dft": "Plane-wave PAW DFT in VASP 6.6.1, with a cutoff of 500 eV, the single k-point (0.25, 0.25), Gaussian smearing of 0.02 eV and a dipole correction. Each gas is one molecule in a box, at the same cutoff. The PAW datasets are VASP's B_GW, Cl_h, Ge_d, H_GW and Si, whose projectors are applied in real space on slabs. Structures were converged on r²SCAN+rVV10's own forces, to 0.03 eV/Å unless a doubt says otherwise, by our optimiser, in which a learned potential only chooses the next point. Each energy is then a single point from a fresh start, with its total moment held at a whole number. Where a closed shell on a slab had orbitals that polarise easily, or a narrow gap, a start with opposed moments was tried too, and a triplet if that won, if the gap was narrow or, in r²SCAN+rVV10, if one atom had filled and empty levels close together. A molecule with a small gap was tried at other total moments. Other methods began from r²SCAN+rVV10's moments, and on a slab kept an open shell's total. The lowest state is given, and that search can miss a lower one. The values in HSE06-D3(BJ), rev-vdW-DF2 and RPBE are such single points on r²SCAN+rVV10's structures, and not those methods' own minima or saddles. RPBE has no dispersion term, so can put a state that dispersion binds, as it does a large adsorbed molecule, far too high. Short launches in RPBE start each run, seed its spins, and print the charges of r²SCAN+rVV10's orbitals, which they then hold still. Their energies and forces, of which VASP can warn, aren't used.", "search": "Paths were searched with the potential PET-MAD (PET-MAD-S 1.6, learned from r²SCAN without spin), with D3(BJ) added. From 1 choice of reacting atoms it relaxed 111 poses with the bonds half made, tried to climb from 18 of them to saddles, and drove the bonds from 10 other starts, and found 3 paths, repeats included. One of the lowest paths was then tried in DFT. Each saddle has a negative curvature in DFT, and was followed down on both sides. A lower path, or another reaction altogether, may exist. Any barrier between the gas and the path's start wasn't searched for in DFT.", "clusters": "A value “on a cluster” is the slab's in HSE06-D3(BJ), plus the named method's less HSE06-D3(BJ)'s on H11BCl2GeSi3, which is cut from each structure around the reacting atoms, with H on its 8 cut bonds. A gas is its own cluster. Those runs are PySCF's, all-electron and scalar-relativistic (X2C), with density fitting and no counterpoise correction. The functionals are in x2c-TZVPPall with added diffuse functions, and the VV10 and rVV10 terms are evaluated on densities that were converged without them. CCSD(T) is on restricted Hartree–Fock orbitals in x2c-TZVPPall, with a frozen core, and without the empty natural orbitals that MP2 and HSE06 hardly fill. MP2 adds those orbitals and the step to x2c-QZVPPall with diffuse functions, without extrapolating. Whatever the cluster leaves out, such as most of a molecule's binding by dispersion, stays the hybrid's. As a test of the cut, the change from r²SCAN+rVV10 to HSE06-D3(BJ) in the barrier differs by 0.01 eV between cluster and slab, or 1% of that value. In six other cases, ωB97M-V's values on a cluster lay a mean 0.07 eV (6%) from its values on the whole slab in our DFT code, mostly binding more, and 0.19 eV (25%) for one adsorption.", "zero_point_terms": "They are harmonic, from the vibrations of 9 atoms at and around the reacting bonds, with all the others held. Each is for r²SCAN+rVV10's own states, and needn't suit a method whose value is between others. DFT's are from central differences of 0.03 Å, which soften the turning of an X–H, so that a free H₂'s or HF's reads up to about 200i cm⁻¹. "}, "known_errors": ["This sort of step hasn't been checked against measurements. Where 17 of our saddles' energies from the gas were set against experiments, mostly for small molecules on silicon and metals, r²SCAN+rVV10 was off by 0.38 eV on average (70% of their mean size), and too low in 16. On the same structures the error was 0.30 eV (55%) in rev-vdW-DF2, 0.28 eV (51%) in RPBE. These checks, and any counts of repeated searches, are from calculations in our DFT code, another code. On our DFT code's structures for 81 cases, VASP's barriers and energies differed from that code's by a mean 0.016 eV in r²SCAN+rVV10 (1.4% of their mean size), by 0.009 eV or less in HSE06-D3(BJ) and RPBE (under 1%), and by 0.031 eV in rev-vdW-DF2 (3%). In the 38 quickest of 64 cases that were repeated whole, r²SCAN+rVV10's values differed by a median 0.013 eV (1%). But three of those searches ended with another path or site, and had values up to fourfold, or 1.5 eV, apart.", "In 94 random steps of this kind, a second search with two to four times the tries found a path more than 0.1 eV lower, or one with no barrier, in 6, where barriers averaged 1.0 eV. Six slower ones hadn't ended, and neither search can find a mechanism that wasn't among its routes.", "In our DFT code, a finer k-mesh moved barriers and reaction energies by under 0.01 eV on average (under 1%), and by 0.17 eV at most.", "Energies are electronic ones, extrapolated to no smearing, with no zero-point, thermal or entropy terms and no spin–orbit coupling. They hold for this slab and coverage, and the slab's size wasn't varied for this case."], "reacting_bonds": {"site_and_mechanism": "the two bonds swap partners", "bonds_to_form": ["B161–Ge11", "H162–Cl159"], "bonds_to_break": ["B161–H162", "Ge11–Cl159"]}, "outcome": "One saddle was found on the path.", "values": [{"quantity": "barrier", "definition": "The energy of the saddle less that of the adsorbed complex. The path itself starts 0.12 eV above the latter, and no barrier between those two was calculated.", "eV": {"r²SCAN+rVV10": 1.75, "CCSD(T) on a cluster": 2.03, "HSE06-D3(BJ)": 1.76, "rev-vdW-DF2": 1.61, "RPBE": 1.97, "ωB97M-V on a cluster": 2.01}, "agreement": "The slab's 3 methods with dispersion span 0.15 eV, or 9% of r²SCAN+rVV10's value.", "zero_point_term_to_add_eV": {"r²SCAN+rVV10": -0.11}}, {"quantity": "saddle's energy from the gas", "definition": "The energy of the saddle less that of the reactants apart. It's negative where the saddle lies below the gas's level.", "eV": {"r²SCAN+rVV10": 1.43, "CCSD(T) on a cluster": 1.81, "HSE06-D3(BJ)": 1.42, "rev-vdW-DF2": 1.28, "RPBE": 2.1, "ωB97M-V on a cluster": 1.75}, "agreement": "The slab's 3 methods with dispersion agree on the sign, and span 0.15 eV, or 10% of r²SCAN+rVV10's value. RPBE, without dispersion, has the same sign as r²SCAN+rVV10.", "zero_point_term_to_add_eV": {"r²SCAN+rVV10": 0.0}}, {"quantity": "reverse barrier", "definition": "The energy of the saddle less that of the path's end.", "eV": {"r²SCAN+rVV10": 1.49, "CCSD(T) on a cluster": 1.77, "HSE06-D3(BJ)": 1.55, "rev-vdW-DF2": 1.39, "RPBE": 1.66, "ωB97M-V on a cluster": 1.7}, "agreement": "The slab's 3 methods with dispersion span 0.16 eV, or 11% of r²SCAN+rVV10's value.", "zero_point_term_to_add_eV": {"r²SCAN+rVV10": -0.09}}, {"quantity": "largest rise", "definition": "Each method's own largest rise from one state to a later one, between the reactants and the products, among the states that it calculated. In r²SCAN+rVV10 it's from the adsorbed complex to the saddle.", "eV": {"r²SCAN+rVV10": 1.75, "CCSD(T) on a cluster": 2.03, "HSE06-D3(BJ)": 1.76, "rev-vdW-DF2": 1.61, "RPBE": 2.1, "ωB97M-V on a cluster": 2.01}, "agreement": "The slab's 3 methods with dispersion span 0.15 eV, or 9% of r²SCAN+rVV10's value.", "zero_point_term_to_add_eV": {"r²SCAN+rVV10": -0.11}}, {"quantity": "adsorption energy", "definition": "The energy of the adsorbed complex less that of the reactants apart. It's negative where the gas binds, before it reacts. Only places near the reacting sites were searched.", "eV": {"r²SCAN+rVV10": -0.32, "CCSD(T) on a cluster": -0.21, "HSE06-D3(BJ)": -0.34, "rev-vdW-DF2": -0.33, "RPBE": 0.13, "ωB97M-V on a cluster": -0.26}, "agreement": "The slab's 3 methods with dispersion agree on the sign, and span 0.02 eV, or 6% of r²SCAN+rVV10's value. RPBE, without dispersion, has the opposite sign to r²SCAN+rVV10.", "zero_point_term_to_add_eV": {"r²SCAN+rVV10": 0.11}}, {"quantity": "reaction energy", "definition": "The energy of the products apart less that of the reactants apart. It's negative where the step releases energy. The surface after was relaxed from this path's end, and may not be in its lowest form.", "eV": {"r²SCAN+rVV10": 0.38, "CCSD(T) on a cluster": 0.38, "HSE06-D3(BJ)": 0.36, "rev-vdW-DF2": 0.35, "RPBE": 0.33, "ωB97M-V on a cluster": 0.44}, "agreement": "The slab's 3 methods with dispersion agree on the sign, and span 0.03 eV, or 8% of r²SCAN+rVV10's value. RPBE, without dispersion, has the same sign as r²SCAN+rVV10.", "zero_point_term_to_add_eV": {"r²SCAN+rVV10": -0.01}}, {"quantity": "reaction energy before anything leaves", "definition": "The energy of the path's end less that of the reactants apart.", "eV": {"r²SCAN+rVV10": -0.07, "CCSD(T) on a cluster": 0.04, "HSE06-D3(BJ)": -0.13, "rev-vdW-DF2": -0.11, "RPBE": 0.45, "ωB97M-V on a cluster": 0.05}, "agreement": "The slab's 3 methods with dispersion agree on the sign, and span 0.06 eV. RPBE, without dispersion, has the opposite sign to r²SCAN+rVV10. CCSD(T) on a cluster has the opposite sign to r²SCAN+rVV10. ωB97M-V on a cluster has the opposite sign to r²SCAN+rVV10.", "zero_point_term_to_add_eV": {"r²SCAN+rVV10": 0.09}}, {"quantity": "desorption energy of what leaves", "definition": "The energy of the products apart less that of the path's end. It includes the surface's relaxation afterwards, and no barrier to it was searched for.", "eV": {"r²SCAN+rVV10": 0.45, "CCSD(T) on a cluster": 0.34, "HSE06-D3(BJ)": 0.5, "rev-vdW-DF2": 0.46, "RPBE": -0.12, "ωB97M-V on a cluster": 0.39}, "agreement": "The slab's 3 methods with dispersion agree on the sign, and span 0.05 eV, or 11% of r²SCAN+rVV10's value. RPBE, without dispersion, has the opposite sign to r²SCAN+rVV10.", "zero_point_term_to_add_eV": {"r²SCAN+rVV10": -0.1}}], "rate_constants": {"about": "log₁₀ of rates in s⁻¹ over one saddle at one site, by harmonic transition-state theory. Each takes its method's energies, and r²SCAN+rVV10's quantum vibrations of the atoms that the zero-point terms cover, with those under 50 cm⁻¹ raised to that. The spread is that of the methods with dispersion. It isn't the whole error, since tunnelling, other paths, anharmonic motion and the other atoms' entropy are left out. None is given where a barrier is too low for the theory, or from a molecule that the method binds by under 3kT. They haven't been checked against measurements, and aren't rates of growth or etching.", "tables": [{"of": "From the gas over the saddle. It's for a free site and an ideal gas at 1 Torr, and holds while adsorbed molecules mostly desorb again. None is given where they would mostly fill the site. ", "rates": [{"celsius": 400, "log10_per_second": {"r²SCAN+rVV10": -8.2, "CCSD(T) on a cluster": -11.1, "HSE06-D3(BJ)": -8.2, "rev-vdW-DF2": -7.1, "RPBE": -13.3, "ωB97M-V on a cluster": -10.6}, "spread_in_decades": 4.0}, {"celsius": 600, "log10_per_second": {"r²SCAN+rVV10": -5.7, "CCSD(T) on a cluster": -7.9, "HSE06-D3(BJ)": -5.6, "rev-vdW-DF2": -4.8, "RPBE": -9.6, "ωB97M-V on a cluster": -7.5}, "spread_in_decades": 3.1}, {"celsius": 800, "log10_per_second": {"r²SCAN+rVV10": -4.0, "CCSD(T) on a cluster": -5.8, "HSE06-D3(BJ)": -4.0, "rev-vdW-DF2": -3.3, "RPBE": -7.2, "ωB97M-V on a cluster": -5.5}, "spread_in_decades": 2.5}, {"celsius": 1000, "log10_per_second": {"r²SCAN+rVV10": -2.9, "CCSD(T) on a cluster": -4.4, "HSE06-D3(BJ)": -2.9, "rev-vdW-DF2": -2.3, "RPBE": -5.5, "ωB97M-V on a cluster": -4.2}, "spread_in_decades": 2.1}]}, {"of": "From the adsorbed complex over the saddle. The molecule can desorb instead, so this doesn't rank gases by how readily they react. ", "rates": [{"celsius": 400, "log10_per_second": {"r²SCAN+rVV10": -0.1, "CCSD(T) on a cluster": null, "HSE06-D3(BJ)": -0.2, "rev-vdW-DF2": 1.0, "RPBE": null, "ωB97M-V on a cluster": null}}, {"celsius": 600, "log10_per_second": {"r²SCAN+rVV10": null, "CCSD(T) on a cluster": null, "HSE06-D3(BJ)": 2.7, "rev-vdW-DF2": null, "RPBE": null, "ωB97M-V on a cluster": null}}]}, {"of": "Backwards from the path's end over the saddle. The molecule can desorb instead, so this doesn't rank gases by how readily they react. ", "rates": [{"celsius": 400, "log10_per_second": {"r²SCAN+rVV10": 2.2, "CCSD(T) on a cluster": 0.1, "HSE06-D3(BJ)": 1.7, "rev-vdW-DF2": 2.9, "RPBE": null, "ωB97M-V on a cluster": 0.6}, "spread_in_decades": 2.8}, {"celsius": 600, "log10_per_second": {"r²SCAN+rVV10": 4.6, "CCSD(T) on a cluster": 3.0, "HSE06-D3(BJ)": 4.3, "rev-vdW-DF2": 5.2, "RPBE": null, "ωB97M-V on a cluster": 3.5}, "spread_in_decades": 2.2}, {"celsius": 800, "log10_per_second": {"r²SCAN+rVV10": 6.2, "CCSD(T) on a cluster": null, "HSE06-D3(BJ)": 5.9, "rev-vdW-DF2": 6.7, "RPBE": null, "ωB97M-V on a cluster": 5.2}}, {"celsius": 1000, "log10_per_second": {"r²SCAN+rVV10": 7.3, "CCSD(T) on a cluster": null, "HSE06-D3(BJ)": 7.0, "rev-vdW-DF2": 7.7, "RPBE": null, "ωB97M-V on a cluster": null}}]}]}, "notes": ["HSE06-D3(BJ)'s exact exchange is on VASP's coarser grid (PRECFOCK = Fast). "], "states": {"about": "All of these are r²SCAN+rVV10's, unless a key names another method. An atom's number is its place in the cell, and a bonded neighbour is any atom within about 1.3 times the sum of the covalent radii, which at a saddle can be a mere contact. Energies count from the surface before the step, with any arriving gas far away. An imaginary wavenumber is from DFT's curvature along a direction that the optimiser's model gave, so its size is roughly a lower limit. Stiff vibrations are the harmonic ones above 1300 cm⁻¹, of the atoms around the reacting bonds alone. A slab's gap and edges are those of the whole thin slab at its k-points, surface states and underside included, so they aren't the material's own. Those points omit Γ, so they can overstate even the slab's gap, and serve only to compare states. Where a molecule has no bound empty level, its LUMO is a state of its box. The dipole is the whole cell's, and is positive where its positive end is on top. Bader's charges are left out where their basins were doubtful, and on a slab with covalent bonds between like atoms, where their signs can mislead. Hirshfeld's are on another scale, and are usually several times smaller. ", "in_order": [{"state": "the surface before the step", "is": "a minimum", "lengths_Å": {"Ge11–Cl159": 2.17}, "bonded_neighbours_Å": {"Ge11": "Cl159 2.17, Si23 2.40, Si27 2.40, Si12 2.46", "Cl159": "Ge11 2.17"}, "hirshfeld_charges_e": {"Ge11": 0.1, "Cl159": -0.14}, "gap_eV": {"r²SCAN+rVV10": 1.84, "HSE06-D3(BJ)": 2.29}, "band_edges_from_the_vacuum_eV": {"r²SCAN+rVV10": {"highest_filled": -6.4, "lowest_empty": -4.56}, "HSE06-D3(BJ)": {"highest_filled": -6.72, "lowest_empty": -4.43}}, "dipole_e_Å": -1.21}, {"state": "the arriving gas", "is": "a molecule of BH₃", "lengths_Å": {"B161–H162": 1.19}, "stiff_vibrations_per_cm": [2551, 2684, 2687], "bonded_neighbours_Å": {"B161": "H162 1.19, H163 1.19, H164 1.19", "H162": "B161 1.19"}, "hirshfeld_charges_e": {"B161": 0.16, "H162": -0.05}, "homo_lumo_gap_eV": {"r²SCAN+rVV10": 6.29, "HSE06-D3(BJ)": 7.18}}, {"state": "the adsorbed complex", "is": "a minimum off the path, the lowest that was found with the gas whole, which may lie at another site", "energy_eV": -0.32, "lengths_Å": {"B161–H162": 1.19, "B161–Cl159": 2.18, "H164–Cl159": 2.63}, "stiff_vibrations_per_cm": [2480, 2582, 2634], "bonded_neighbours_Å": {"Cl159": "B161 2.18, Ge11 2.22", "B161": "H162 1.19, H164 1.19, H163 1.20, Cl159 2.18", "H162": "B161 1.19", "H164": "B161 1.19"}, "hirshfeld_charges_e": {"Cl159": 0.03, "B161": -0.04, "H162": -0.09, "H164": -0.09}, "gap_eV": {"r²SCAN+rVV10": 1.84, "HSE06-D3(BJ)": 2.28}, "dipole_e_Å": -1.4, "other_bonds_since_the_reactants": "Cl159–B161 formed"}, {"state": "the path's start", "is": "a minimum", "energy_eV": -0.2, "lengths_Å": {"B161–Ge11": 4.56, "H162–Cl159": 3.14, "B161–H162": 1.19, "Ge11–Cl159": 2.16}}, {"state": "the saddle", "is": "a saddle", "energy_eV": 1.43, "lengths_Å": {"B161–Ge11": 2.27, "H162–Cl159": 1.79, "B161–H162": 1.5, "Ge11–Cl159": 2.99}, "angles_deg": {"H162–B161–Ge11": 53, "Cl159–Ge11–B161": 74, "B161–H162–Cl159": 156, "Ge11–Cl159–H162": 34}, "imaginary_wavenumber_per_cm": 884, "stiff_vibrations_per_cm": [2571, 2680], "bonded_neighbours_Å": {"Ge11": "H162 1.82, B161 2.27, Si27 2.36, Si23 2.37, Si12 2.39", "Cl159": "none", "B161": "H164 1.19, H163 1.19, H162 1.50, Cl160 2.05, Ge11 2.27", "H162": "B161 1.50, Ge11 1.82"}, "hirshfeld_charges_e": {"Ge11": 0.07, "Cl159": -0.21, "B161": -0.02, "H162": 0.01}, "gap_eV": {"r²SCAN+rVV10": 1.82, "HSE06-D3(BJ)": 2.27}, "dipole_e_Å": -1.1, "other_bonds_since_the_reactants": "Cl160–B161 formed"}, {"state": "the path's end", "is": "a minimum", "energy_eV": -0.07, "lengths_Å": {"B161–Ge11": 2.09, "H162–Cl159": 1.34, "B161–H162": 2.58, "Ge11–Cl159": 3.32}, "stiff_vibrations_per_cm": [2124, 2554, 2651], "bonded_neighbours_Å": {"Ge11": "B161 2.09, Si27 2.41, Si23 2.42, Si12 2.46", "Cl159": "H162 1.34, B161 2.02", "B161": "H164 1.19, H163 1.19, Cl159 2.02, Ge11 2.09", "H162": "Cl159 1.34"}, "hirshfeld_charges_e": {"Ge11": 0.02, "Cl159": 0.13, "B161": -0.07, "H162": 0.07}, "gap_eV": {"r²SCAN+rVV10": 1.84, "HSE06-D3(BJ)": 2.28}, "dipole_e_Å": -1.0, "other_bonds_since_the_reactants": "Cl159–B161 formed"}, {"state": "the surface after the step", "is": "a minimum", "lengths_Å": {"B161–Ge11": 2.04}, "stiff_vibrations_per_cm": [2605, 2724], "bonded_neighbours_Å": {"Ge11": "B161 2.04, Si27 2.41, Si23 2.41, Si12 2.45", "B161": "H164 1.19, H163 1.19, Ge11 2.04"}, "hirshfeld_charges_e": {"Ge11": 0.02, "B161": 0.07}, "gap_eV": {"r²SCAN+rVV10": 1.84, "HSE06-D3(BJ)": 2.29}, "band_edges_from_the_vacuum_eV": {"r²SCAN+rVV10": {"highest_filled": -6.3, "lowest_empty": -4.45}, "HSE06-D3(BJ)": {"highest_filled": -6.63, "lowest_empty": -4.34}}, "dipole_e_Å": -1.07}, {"state": "the leaving gas", "is": "a molecule of HCl", "lengths_Å": {"H162–Cl159": 1.28}, "stiff_vibrations_per_cm": [2974], "bonded_neighbours_Å": {"Cl159": "H162 1.28", "H162": "Cl159 1.28"}, "hirshfeld_charges_e": {"Cl159": -0.11, "H162": 0.11}, "homo_lumo_gap_eV": {"r²SCAN+rVV10": 7.8, "HSE06-D3(BJ)": 8.31}}]}, "structures": {"about": "Positions in Å of the reacting groups and the atoms that hold them, with the vacuum along +z. The slab is periodic in its plane, so two bonded atoms may be printed a cell apart. The minima and saddles are r²SCAN+rVV10's.", "the path's start": "Ge11 8.39 7.68 14.98; Si12 10.86 7.69 14.98; Si23 7.77 5.73 13.74; Si27 7.77 9.65 13.76; Cl159 7.56 7.62 16.97; Cl160 11.68 7.60 16.88; B161 10.58 8.69 18.85; H162 9.83 9.38 18.23; H163 11.63 9.13 19.20; H164 10.19 7.64 19.28", "the saddle": "Ge11 8.43 7.68 14.87; Si12 10.82 7.70 14.77; Si23 7.74 5.70 13.76; Si27 7.76 9.67 13.78; Cl159 6.01 8.86 16.18; Cl160 10.78 7.91 16.97; B161 8.78 7.51 17.10; H162 7.68 8.27 16.42; H163 8.42 8.19 18.02; H164 8.72 6.33 17.20", "the path's end": "Ge11 8.39 7.68 15.19; Si12 10.84 7.68 14.98; Si23 7.79 5.80 13.80; Si27 7.79 9.58 13.82; Cl159 6.29 9.01 17.38; Cl160 11.70 7.69 16.85; B161 7.90 7.80 17.21; H162 6.92 10.18 17.24; H163 8.74 8.39 17.81; H164 7.48 6.77 17.66"}, "run_times": ["relaxations with the learned potential PET-MAD and D3(BJ) (160 atoms): 33 s on 8 vCPUs (AMD EPYC).", "search for the step's paths with the learned potential PET-MAD and D3(BJ) (164 atoms): 5,278 s on 16 vCPUs (AMD EPYC).", "single points of a molecule or a capped cluster in HSE06-D3(BJ), ωB97M-V, r²SCAN+rVV10, in a triple-zeta basis, in PySCF, 7 runs (2 to 18 atoms): 10 to 228 s each on 8 vCPUs (AMD EPYC, Intel Xeon).", "CCSD(T) of a molecule or a capped cluster in a triple-zeta basis, with MP2 in a quadruple-zeta one, in PySCF, 5 runs (14 to 18 atoms): 228 to 657 s each on 16 vCPUs (AMD EPYC, Intel Xeon).", "CCSD(T) of a molecule or a capped cluster in a triple-zeta basis, with MP2 in a quadruple-zeta one, in PySCF, 2 runs (2 to 4 atoms): 7 to 8 s each on 8 vCPUs (AMD EPYC)."]}